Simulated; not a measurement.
{"formula": "Rb2Co3AcF12", "space_group": "R-3", "property": "relaxed structure and formation energy", "method": {"name": "r²SCAN+U (U = 2.3 eV on Co)", "program": "dft", "known_error": "On oxides and halides with a U in our tests, it missed measured formation enthalpies by 0.03 eV per atom and volumes by 1% on average."}, "notes": ["A learned potential took the relaxation's first steps, and DFT finished it. No distortion of lower symmetry was looked for, except any that an order of spins or orbitals brings, so the crystal may be unstable against one.", "The values with spin–orbit coupling rest on a further run, with no atom moved and the spins started along c. All the others leave it out.", "The hull is built from a list of measured and predicted phases of these elements, in the same method. Most of those were relaxed by a learned potential and then loosely by DFT, which in a few left the potential's cell as it was.", "The energies of the metals with a U, and of O₂, F₂ and Cl₂, each have a shift that is fitted to measured formation enthalpies.", "In our tests on fluorides of Cr and Co, the method favoured the metal's higher valence by about 0.2 eV per metal atom, which bears on the energy above the hull.", "The states at the Fermi level are averaged over about 0.1 eV.", "A label such as F1 counts that element's sites, in the structure's order.", "The formation energy is relative to bcc Rb, Co's fitted energy, fcc Ac and F₂'s fitted energy.", "Our list of phases has no other structure of this formula, so none was compared.", "Actinium has no stable isotope, so this crystal is radioactive.", "r²SCAN+U can choose the wrong magnetic order, or give one to a crystal that really has none.", "With a U, an order of the d orbitals can distort a crystal far more than it really does."], "caution": "Some of these results are doubtful; see the notes after them.", "values": {"formation_energy_eV_per_atom": -2.951, "energy_above_hull_meV_per_atom": 54, "band_gap_eV": 0.0, "states_at_fermi_level_per_eV_per_atom": 0.29, "unenhanced_sommerfeld_coefficient_mJ_per_K2_per_mol_of_atoms": 0.69, "density_g_per_cm3": 4.79, "volume_Å3_per_atom": 15.45, "magnetic_order": "ferromagnetic", "kind_of_order_is_decided_in_this_method": false, "net_moment_μB_per_formula_unit": 10.0, "formation_energy_with_spin_orbit_eV_per_atom": -2.949, "band_gap_with_spin_orbit_eV": 0.0, "states_at_fermi_level_with_spin_orbit_per_eV_per_atom": 0.29, "dimensions_of_bonding": 3, "is_polar": false, "nearest_neighbours_Å": {"Co–F": 1.95, "Ac–F": 2.54, "Rb–F": 2.71}, "neighbours": {"Rb": "9 F (3 at 2.71, 3 at 3.10 and 3 at 3.55 Å) [6 more F at 3.77 to 3.82 Å]", "Co": "6 F (2 at 1.95, 2 at 1.99 and 2 at 2.02 Å) [CoF₆ octahedron, angles 82 to 98°]", "Ac": "12 F (6 at 2.54 and 6 at 2.88 Å) [distorted AcF₁₂ icosahedron]", "F1": "1 Co at 1.95 Å, 1 Ac at 2.54 Å and 1 Rb at 2.71 Å", "F2": "2 Co at 1.99 and 2.02 Å (142° apart), 1 Ac at 2.88 Å and 2 Rb at 3.10 and 3.55 Å"}, "shortest_distances_of_other_pairs_Å": {"Co–Ac": 3.55, "Rb–Rb": 3.62, "Co–Co": 3.79}, "lowest_mixture_of_other_formulas": [{"formula": "RbCoF4", "space_group": "Pbcm", "share_of_atoms": 0.333, "formation_energy_eV_per_atom": -2.536, "structure_is_by_analogy": true}, {"formula": "RbCoF3", "space_group": "Pm-3m", "share_of_atoms": 0.278, "formation_energy_eV_per_atom": -2.68, "structure_is_by_analogy": true}, {"formula": "AcF3", "space_group": "P6_3cm", "share_of_atoms": 0.222, "formation_energy_eV_per_atom": -4.593, "structure_is_by_analogy": true}, {"formula": "CoF2", "space_group": "P4_2/mnm", "share_of_atoms": 0.167, "formation_energy_eV_per_atom": -2.363, "structure_is_from": "the Materials Project"}], "energy_above_that_mixture_meV_per_atom": 54}, "structure": {"cell": {"a": 7.578, "c": 16.781}, "sites": [["Rb", "6c", 0, 0, 0.3921], ["Co", "9d", 0.5, 0, 0.5], ["Ac", "3a", 0, 0, 0], ["F", "18f", 0.0317, 0.5122, 0.3845], ["F", "18f", 0.0879, 0.5456, 0.8088]], "relaxed_in": "r²SCAN+U (U = 2.3 eV on Co)", "before_relaxation": {"source": "a calculated one from the Alexandria database", "space_group": "R-3m", "cell": {"a": 7.674, "c": 16.973}, "sites": [["Rb", "6c", 0, 0, 0.39], ["Co", "9d", 0.5, 0, 0.5], ["Ac", "3a", 0, 0, 0], ["F", "18h", 0.1229, 0.8771, 0.1435], ["F", "18h", 0.1531, 0.8469, 0.718]]}}, "notes_on_the_results": {"notes": ["Another state ties with parallel spins, which are shown by convention.", "The crystal's structure is within 0.1 Å of space group R-3m.", "The crystal's relaxation began in space group R-3m with 18 atoms in the primitive cell, and didn't keep that symmetry.", "Through its 6 F, Co shares faces with 2 Ac, and corners with 4 Co (Co–F–Co 142°). Through its 12 F, Ac shares faces with 6 Co. That count leaves out Rb.", "The magnetic order is undecided, since the lowest states are too close to rank with confidence.", "Occupations of the d shells' natural orbitals, out of 1 for each spin, with U = 2.3 eV on Co: Co, majority 1.00 × 4, 0.99 and minority 1.00, 0.72, 0.14, 0.10, 0.05.", "The electrons with a U may settle in several states, and this is the lowest that a search found in this cell. The orbitals with a U have less symmetry than the starting structure, and the atoms were free to follow.", "Any gap is under 0.05 eV. Its Fermi level lies about 0.2 eV above a gap of about 0.7 eV, with 2 electrons between them for every 18 atoms, and about 0.2 eV below a gap of about 2.6 eV, with 1 hole between them for every 18 atoms.", "With spin–orbit coupling any gap is at most 0.02 eV.", "The crystal comes out as a metal with its U, which suits insulators: a U favours moments, and an order of charges or orbitals that would open a gap can be missed."]}, "run_times": {"relaxation_and_ground_state": ["The learned potential PET-OMat, first guess at the structure, which DFT may not use (18 atoms): 8 s on 4 vCPUs (AMD EPYC).", "r²SCAN+U single point, 9 runs (18 atoms): from 10 s (4×4×4 k-mesh, light settings) to 4.8 min (50 k-points, spin-polarised) on 4 vCPUs, summing to 15 min.", "r²SCAN+U single point, 4 runs (spin-polarised, light settings): from 28 s to 1.9 min (both of those: 36 atoms, 32 k-points) on 16 vCPUs (Intel Xeon), summing to 5.0 min.", "r²SCAN+U search for the lowest filling of the orbitals, 4 runs (18 atoms, 2×2×2 k-mesh, spin-polarised, light settings): 35 s to 11 min each on 4 vCPUs (Intel Xeon), summing to 28 min.", "r²SCAN+U relaxation, 7 runs (spin-polarised): from 2.2 min (18 atoms, 162 k-points, 2 steps) to 9.2 min (18 atoms, 400 k-points, 2 steps) on 16 vCPUs (Intel Xeon), summing to 36 min.", "r²SCAN+U single point with band energies, 2 runs (18 atoms, 400 k-points, spin-polarised): 73 s (bands at 15 k-points) and 3.5 min (bands at 135 k-points) on 16 vCPUs.", "r²SCAN+U single point with density of states (18 atoms, 4×4×4 k-mesh, 8×8×8 k-mesh for the density of states, spin-polarised): 60 s on 16 vCPUs (Intel Xeon).", "r²SCAN+U+SOC single point with density of states (18 atoms, 4×4×4 k-mesh, 8×8×8 k-mesh for the density of states): 4.6 min on 16 vCPUs (Intel Xeon).", "r²SCAN+U+SOC single point with band energies (18 atoms, 4×4×4 k-mesh, bands at 13 k-points): 4.0 min on 16 vCPUs (Intel Xeon).", "Together these used 18 vCPU-hours."]}}